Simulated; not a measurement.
{"formula": "KZnInF6", "space_group": "P-31c", "property": "band gap", "method": {"name": "HSE06, without phonons or spin–orbit coupling, but for the values that name the coupling", "program": "dft"}, "notes": ["HSE06's band edges were sought on its k-mesh, at points where the ground state's bands lie at or near their edges, and where its own levels pointed to a narrower gap. So a place that symmetry doesn't fix is usually taken from those bands, and is only rough.", "Coordinates of k are in the reciprocal axes of the conventional cell."], "values": {"band_gap_eV": 6.76, "gap_type": "indirect", "valence_top_at": "near k = (0.66, −0.33, 0.36)", "conduction_bottom_at": "Γ", "least_direct_gap_eV": 6.8, "least_direct_gap_at": "Γ", "band_gap_with_spin_orbit_eV": 6.76}, "structure": {"cell": {"a": 5.505, "c": 11.248}, "sites": [["K", "2b", 0, 0, 0], ["Zn", "2c", "1/3", "2/3", 0.25], ["In", "2d", "2/3", "1/3", 0.25], ["F", "12i", 0.0064, 0.3781, 0.1505]], "relaxed_in": "r²SCAN", "starting_structure": "a calculated one from the Alexandria database"}, "ground_state": {"method": "r²SCAN", "program": "dft", "energy_above_hull_meV_per_atom": 24, "band_gap_eV": 5.06, "magnetic_order": "none"}, "notes_on_the_results": {"notes": ["Spin–orbit coupling doesn't change the gap in r²SCAN on this structure, and so is taken not to change HSE06's."], "on_the_method": {"known_error": "In our tests on 19 halides to which it gave over 6 eV, HSE06 was 2 eV narrower than the measured gap on average."}}, "run_times": {"this_property": ["HSE06 single point with band energies (18 atoms, 32 k-points, bands at 1 k-point): 26 s on 16 vCPUs (Intel Xeon).", "r²SCAN+SOC single point with band energies (18 atoms, 32 k-points, with a search for the band edges over many further k-points): 8 s on 16 vCPUs (AMD EPYC).", "Together these used 9.1 vCPU-minutes.", "Of these, the runs added for a study of the band edges with spin–orbit coupling (methods run: r²SCAN+SOC) used 2.1 vCPU-minutes.", "A calculation may also rest on runs that weren't added for it."]}}